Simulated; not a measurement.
{"formula": "C14H12CdN8S2", "space_group": "P-1", "property": "Bader charges", "method": {"name": "r²SCAN+rVV10, with Bader's analysis of the density", "program": "our DFT code", "known_error": "In our tests on over 100 crystals, our DFT code's and VASP's mean charges of an element differed by 0.01 e in the median, and by about 0.3 e at most, in perchlorates, where our DFT code's match a calculation with all the electrons."}, "notes": ["Sites are numbered by element in the order of the structure's list, and are given only where an element's atoms differ by 0.05 e or more.", "A Bader charge is not an oxidation state: in a salt it's usually smaller, and in an alloy it also counts how the atoms share the space.", "Our own script averages the atoms' charges, and gives any maximum of the density on a bond between two like atoms of a non-metal or metalloid to those atoms.", "The remaining notes are on the crystal's structure and ground state.", "The gap in r²SCAN+rVV10 is typically 20 to 30% too narrow, by our tests."], "values": {"mean_charges_e": {"Cd": 1.28, "C": 0.5, "N": -1.2, "H": 0.09, "S": 0.15}, "charges_of_unlike_sites_e": {"C1": 0.57, "C2": 0.56, "C3": 0.54, "C4": 0.61, "C5": -0.04, "C6": 0.68, "C7": 0.56, "N1": -1.32, "N2": -1.25, "N3": -1.41, "N4": -0.82, "H1": 0.07, "H2": 0.12, "H3": 0.07, "H4": 0.1, "H5": 0.09, "H6": 0.06}, "mean_basin_volumes_Å3": {"Cd": 15.6, "C": 9.4, "N": 16.0, "H": 6.3, "S": 30.3}}, "structure": {"cell": {"a": 5.959, "b": 7.328, "c": 10.306, "alpha": 70.77, "beta": 81.74, "gamma": 84.43}, "sites": [["Cd", "1a", 0, 0, 0], ["C", "2i", 0.1018, 0.2002, 0.3646], ["C", "2i", 0.1175, 0.1133, 0.2612], ["C", "2i", 0.2196, 0.7328, 0.8048], ["C", "2i", 0.2319, 0.6452, 0.703], ["C", "2i", 0.2733, 0.2885, 0.5461], ["C", "2i", 0.2771, 0.162, 0.4589], ["C", "2i", 0.5009, 0.2249, 0.8837], ["N", "2i", 0.0433, 0.8532, 0.8223], ["N", "2i", 0.0735, 0.6778, 0.6187], ["N", "2i", 0.319, 0.1648, 0.9096], ["N", "2i", 0.4196, 0.0179, 0.4554], ["H", "2i", 0.1236, 0.2634, 0.6236], ["H", "2i", 0.2607, 0.016, 0.2471], ["H", "2i", 0.252, 0.4403, 0.4834], ["H", "2i", 0.35, 0.7057, 0.8732], ["H", "2i", 0.375, 0.5472, 0.6893], ["H", "2i", 0.4258, 0.2608, 0.5976], ["S", "2i", 0.2485, 0.6853, 0.1584]], "relaxed_in": "r²SCAN+rVV10", "starting_structure": "a measured one from the Crystallography Open Database"}, "ground_state": {"method": "r²SCAN+rVV10", "program": "our DFT code", "energy_above_hull_meV_per_atom": 273, "magnetic_order": "none"}, "notes_on_the_results": {"notes": ["The basins leave out 2% of the cell, where the density is under 0.001 electrons per bohr³.", "The remaining notes are on the crystal's structure and ground state.", "Its volume ends 5% smaller than in the measured structure from which it began. The calculation leaves out thermal and zero-point expansion."]}, "run_times": {"this_property": ["Our DFT code, r²SCAN+rVV10 single point with Bader charges (37 atoms, 105 k-points): 31 s on 16 vCPUs (AMD EPYC)."]}}